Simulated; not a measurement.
{"formula": "Cs2BaNpSe4", "space_group": "P2/m", "property": "band gap", "method": {"name": "HSE06, without phonons or spin–orbit coupling", "program": "dft", "known_error": "We have no test on such magnets, and in our tests on four magnetic dioxides of actinides HSE06 missed the measured gap by 0.3 eV on average."}, "notes": ["The least direct gap is taken within one spin.", "Spin–orbit coupling, which is left out, splits a partly filled f shell, and may change this gap markedly.", "Coordinates of k are in the reciprocal axes of the conventional cell.", "The remaining notes are on the crystal's structure and ground state.", "A partly filled 5f shell has several states in r²SCAN, and a calculation can end in one that is up to 0.1 eV per atom above the lowest, with another gap and another ranking of the magnetic orders.", "The ground state's moments on neptunium are the spins alone, without the orbital moments that spin–orbit coupling brings. The real moments on neptunium, and their order, may be quite different, or they may vanish.", "r²SCAN puts the filled 5f levels of neptunium too high and the empty ones too low, so the real gap may be much wider than r²SCAN's.", "r²SCAN+rVV10 can choose the wrong magnetic order, or give one to a crystal that really has none."], "caution": "Some of these results are doubtful; see the notes after them.", "structure": {"cell": {"a": 7.964, "b": 4.433, "c": 8.62, "beta": 106.87}, "sites": [["Cs", "1a", 0, 0, 0], ["Cs", "1e", 0.5, 0.5, 0], ["Ba", "1f", 0, 0.5, 0.5], ["Np", "1g", 0.5, 0, 0.5], ["Se", "2m", 0.2715, 0, 0.6939], ["Se", "2n", 0.2979, 0.5, 0.3135]], "relaxed_in": "r²SCAN+rVV10", "starting_structure": "a calculated one from the Alexandria database"}, "values": {"band_gap_eV": 1.75, "gap_type": "indirect", "valence_top_at": "Γ", "conduction_bottom_at": "zone-boundary point k = (0, 0.5, 0.5)", "least_direct_gap_eV": 1.9, "least_direct_gap_at": "zone-boundary point k = (0, 0.5, 0)", "band_gap_with_spin_orbit_eV": null}, "ground_state": {"method": "r²SCAN+rVV10", "program": "dft", "energy_above_hull_meV_per_atom": 16, "band_gap_eV": 0.72, "band_gap_with_spin_orbit_eV": 0.78, "magnetic_order": "ferromagnetic", "kind_of_order_is_decided_in_this_method": false}, "notes_on_the_results": {"notes": ["Both edges belong to the majority spin.", "HSE06's state is the lower of two that were found with the d or f orbitals filled differently, by 14 meV per atom.", "HSE06 with spin–orbit coupling isn't set up here for magnets. The change that the coupling makes in r²SCAN+rVV10 would leave a gap of 1.81 eV, but what it does to this partly filled shell there needn't hold in HSE06.", "The remaining notes are on the crystal's structure and ground state.", "The magnetic order is undecided, since the lowest states are too close to rank with confidence."]}, "run_times": {"this_property": ["HSE06 single point with band energies, 2 runs (8 atoms, 45 k-points, bands at 10 k-points, spin-polarised): 10 to 16 min each on 16 vCPUs (Intel Xeon).", "PBEsol+U single point, 2 runs (8 atoms, 12 k-points, spin-polarised): 7 to 16 s each on 4 vCPUs (AMD EPYC).", "PBEsol+U search for the lowest filling of the orbitals (8 atoms, 12 k-points, spin-polarised, light settings): 60 s on 4 vCPUs (AMD EPYC).", "Together these used 7.2 vCPU-hours."]}}